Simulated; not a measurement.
{"formula": "Lu2SiO5", "space_group": "P2_1/c", "property": "surface energy and band edges", "of": {"face": "(0 0 1)", "termination": "O, with half a plane of Lu2Si2O2 at 1.17 Å, O at 1.34 Å, O at 1.68 Å and O at 2.47 Å beneath it as cut"}, "method": {"name": "r²SCAN on a slab, with HSE06 for the band edges that are marked so", "program": "dft", "known_error": "In our tests on ten faces, ionisation energies were on average 0.4 eV off in HSE06 and 0.8 in r²SCAN, and up to 1.1 and 1.7 too low (MgO), and seven faces' affinities 0.3 and 0.4 eV off on average, and up to 0.9 and 1.2; the surface energy is untested."}, "notes": ["The band edges are the crystal's own, and leave out the face's states in the gap.", "The cut isn't flat, but goes round some atoms.", "The cut breaks 16.7 Lu–O (2.20 to 2.57 Å) bonds per nm², for the two new faces together.", "The slab is bare and stoichiometric. A learned potential (PET-OMat) chose its cut and starting positions, from which r²SCAN relaxed it, with its middle held. A reconstruction may have been missed.", "The remaining notes are on the crystal's structure and ground state.", "A real form can lie above another if it is made at high pressure or temperature. DFT can also misrank two forms, as r²SCAN puts rutile above anatase, and hcp Co above bcc.", "The gap in r²SCAN is typically 20 to 30% too narrow, by our tests."], "caution": "Some of these results are doubtful; see the notes after them.", "structure": {"cell": {"a": 9.044, "b": 6.636, "c": 6.609, "beta": 101.55}, "sites": [["Lu", "4e", 0.0328, 0.1187, 0.2296], ["Lu", "4e", 0.3557, 0.141, 0.0082], ["Si", "4e", 0.2978, 0.5966, 0.0002], ["O", "4e", 0.1081, 0.1216, 0.925], ["O", "4e", 0.1152, 0.6455, 0.9769], ["O", "4e", 0.2884, 0.0599, 0.3023], ["O", "4e", 0.3565, 0.0632, 0.6842], ["O", "4e", 0.3993, 0.704, 0.5031]], "relaxed_in": "r²SCAN", "starting_structure": "a measured one from the Crystallography Open Database", "slab": {"atoms": 96, "thickness_A": 19.4, "surface_cell": {"a": 6.64, "b": 9.04, "gamma": 90.0}}}, "values": {"surface_energy_J_per_m2": 1.1, "ionisation_energy_eV": 8.07, "electron_affinity_eV": 2.84, "ionisation_energy_hse06_eV": 8.9, "electron_affinity_hse06_eV": 2.55, "gap_at_face_eV": 4.12, "filled_surface_states_above_valence_top_eV": 1.11, "tensile_surface_stress_averaged_over_directions_N_per_m": 1.5, "outer_atoms_move_out_from_slab_middle_A": {"O": -0.03}}, "ground_state": {"method": "r²SCAN", "program": "dft", "energy_above_hull_meV_per_atom": 19, "magnetic_order": "none"}, "notes_on_the_results": {"notes": ["The surface stress isn't converged with thickness: a thinner slab gives 1.2 N/m.", "The remaining notes are on the crystal's structure and ground state.", "The crystal lies 19 meV per atom above another structure of this formula, a measured one (COD 2300211) in space group C2/c."]}, "run_times": {"this_property": ["The learned potential PET-OMat, first guess at the structure, which DFT may not use (32 atoms): 12 s on 4 vCPUs (AMD EPYC).", "The learned potential PET-OMat, screening and relaxations of candidate slabs, 3 runs (at most 128 atoms): from 4.2 min (1 face) to 16 min (15 faces) on 16 vCPUs (AMD EPYC), summing to 26 min.", "r²SCAN relaxation in a fixed cell, 6 runs (cell with vacuum): from 31 s (64 atoms, 9 k-points, 6 steps) to 66 s (96 atoms, 6 k-points, 7 steps) on 16 vCPUs (AMD EPYC), summing to 4.7 min.", "r²SCAN single point, 10 runs: from 10 s (32 atoms, 48 k-points) to 61 s (96 atoms, 12 k-points, cell with vacuum) on 16 vCPUs (AMD EPYC), summing to 5.6 min.", "r²SCAN single point, 2 runs: 32 s (32 atoms, 40 k-points) and 36 s (64 atoms, 4 k-points, cell with vacuum) on 4 vCPUs (AMD EPYC).", "r²SCAN single point with band energies, 3 runs (96 atoms, cell with vacuum): from 86 s (16 k-points, bands at 16 k-points) to 1.7 min (12 k-points, bands at 17 k-points) on 16 vCPUs (AMD EPYC), summing to 4.7 min.", "r²SCAN single point with band energies, 2 runs (32 atoms, bands at 1 k-point): 18 s (18 k-points) and 23 s (24 k-points) on 4 vCPUs (AMD EPYC).", "HSE06 single point with band energies (32 atoms, 18 k-points, bands at 2 k-points): 42 s on 16 vCPUs (AMD EPYC).", "HSE06 single point, 3 runs (64 atoms, 4 k-points, cell with vacuum): 63 to 77 s each on 16 vCPUs (AMD EPYC), summing to 3.5 min.", "Together these used 12 vCPU-hours.", "These runs were for 3 cuts of its faces together."]}}